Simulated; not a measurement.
{"formula": "Cd3BeS4", "space_group": "I-42m", "property": "barrier to an atom's migration", "of": {"atom": "S", "mechanism": "interstitial", "path": "the easiest"}, "method": {"name": "r²SCAN in a supercell, on paths from nudged elastic bands in the learned potential PET-MAD", "program": "The DFT code, with UPET 0.3.1 and ASE 3.30 for the paths", "known_error": "For insulators' own interstitials we have compared only four barriers with measurements, and plain r²SCAN was 0.2 to 0.4 eV too low for F in three fluorites, and 0.06 for Ag in AgBr."}, "notes": ["The barrier is the least energy, above the lowest form of one isolated interstitial, at which the hops that were found join into an endless path. The energy to make the interstitial, its binding to other defects, and zero-point motion are left out.", "The supercell has 64 atoms and repeats every 11.3 Å, with the crystal's lattice held. The supercell is neutral, but its interstitial may pass charge to the crystal's bands, and a real one may be charged.", "The potential's own figures, the hops' lengths, the neighbours at the saddle and the size corrections come from structures that the learned potential PET-MAD relaxed and DFT didn't. The potential was trained on r²SCAN.", "Each energy has its own size correction, for the strain between the defect and its periodic copies, which the potential finds in a cell of 320 atoms.", "For such a defect a potential can be much farther from DFT than for a simple ion in a salt.", "The search follows a limited number of forms and hops, and can miss a lower path.", "Fixed settings of the search for hops, unless a run says otherwise: BFGS relaxes the defect's forms to 0.015 eV/Å or for 150 steps, whichever comes first. Each hop is first relaxed halfway along, in up to 5 of the roomiest ways past the atoms in between. Only hops that may bear on a barrier, and a few more, get a band, by one of those ways. Another way gets one only if its middle lies below that band's top, so a lower way can be missed. A band starts with 5 to 9 images between its ends, and has springs of 1 eV/Å² and the improved tangent. FIRE moves it to 0.3 eV/Å or for 25 steps, and then, with its top image climbing and looser limits for the others, to 0.04 eV/Å or for 80 steps. A band that passes a resting place is split there. A top image that hasn't settled is then moved on its own, by BFGS. A hop is given up if its ends relax to other places, if over 0.12 eV/Å is left on its top image, or if an atom jumps over 2.2 Å between images. In a larger cell BFGS relaxes each form and saddle to 0.01 eV/Å or for 110 steps, with a saddle kept from moving along its unstable mode, or along its band if none is found. It counts as lost there if its fastest atom's distance to one of its 4 nearest neighbours changes by over 0.3 Å. Any band still running 120 minutes into the search is stopped, and so is any relaxation at 180 minutes.", "Fixed settings of the denser bands in PET-MAD: up to 12 hops that still have no saddle, and may decide the easiest path or the barrier that was asked for, get such bands from two starts, and keep the lower. Those have 7 to 35 images between their ends, whatever number the run has set, and springs of 5 eV/Å². FIRE moves them whole for up to 250 steps, and only then do their top images climb, by BFGS. They are given up 220 minutes into the search, and in this potential the search's other two limits on time are 180 minutes longer than usual.", "Fixed settings of DFT's correction of a hop: it takes up to 10 quasi-Newton steps, which start from the potential's force constants and move no atom over 0.2 Å. They end once the next is predicted to change the energy by under 0.02 eV, or 0.06 after the last that is allowed, and that change is added. A saddle whose first forces reach 0.15 eV/Å (rms) is also tested by a step off it, if any step is left.", "The remaining notes are on the crystal's structure and ground state.", "The gap in r²SCAN is typically 20 to 30% too narrow, by our tests."], "values": {"barrier_eV": 0.46, "path_crosses_the_crystal": "in the ab plane", "hops_calculated_in_DFT": [{"between": "form A and form C", "length_Å": 1.12, "saddle_above_the_lowest_form_eV": 0.24}, {"between": "form C and form C", "atoms_move_by_Å": [2.21, 0.99, 0.99], "saddle_above_the_lowest_form_eV": 0.43}, {"between": "form A and form A", "atoms_move_by_Å": [1.31, 1.14, 1.14], "saddle_above_the_lowest_form_eV": 0.46}], "energy_above_the_lowest_form_eV": {"form A": 0.0, "form C": 0.16}, "neighbours_of_the_atom_that_moves_farthest": {"at_the_limiting_saddle": "1 Be at 1.95 Å and 2 S at 2.36 to 2.40 Å", "nearest_other_atom_there": "Cd at 3.16 Å", "nearest_Be_there_had_they_not_moved": "1.56 Å"}, "size_correction_in_the_barrier_eV": -0.05, "by_the_learned_potential_alone": {"barrier_eV": 0.49, "energies_along_the_limiting_hop_without_size_correction_eV": [0.0, 0.05, 0.33, 0.54, 0.31, 0.03, 0.0], "limiting_hop_bows_by_Å": 0.1}}, "structure": {"cell": {"a": 5.634, "c": 11.119}, "sites": [["Cd", "2a", 0, 0, 0], ["Cd", "4d", 0, 0.5, 0.25], ["Be", "2b", 0, 0, 0.5], ["S", "8i", 0.2186, 0.2186, 0.3887]], "relaxed_in": "r²SCAN", "starting_structure": "a calculated one from the Alexandria database"}, "ground_state": {"method": "r²SCAN", "program": "dft", "energy_above_hull_meV_per_atom": 32, "magnetic_order": "none"}, "notes_on_the_results": {"notes": ["As the potential relaxes it, without DFT, the interstitial can rest in several forms. Form A is a pair of S atoms 2.13 Å apart, in place of one on a site of S. Form B, which is 0.15 eV higher, is a pair of S atoms 2.12 Å apart, in place of one on a site of S. Form C, which is 0.31 eV higher, is a pair of S atoms 2.06 Å apart, in place of one on a site of S. Form D, which is 0.32 eV higher, is a pair of S atoms 2.08 Å apart, in place of one on a site of S.", "For the lowest interstitial, the limiting saddle, the other form and the other saddles, DFT's energy is that of a structure which the potential relaxed and DFT didn't, since DFT's forces on it were already small.", "The interstitial and the saddle were both started with a spin, and ended with none.", "On the potential's interstitial and saddle, r²SCAN found forces of 0.05 eV/Å (rms), for which the change from relaxing, under 0.02 eV, was only estimated.", "Of 40 candidate hops, the potential has a finished band for 23. The search dropped 12 of the 40 beforehand, for lying over about 5 eV halfway or for sliding to another resting place. With no correction for the cell's size, it has the limiting hop's top at 0.54 eV. The lowest hops that this calculation left to the potential are one from form B to form B, of 1.52 Å along ⟨110⟩, with its top at 0.40 eV; one from form D to form D, of 0.98 Å along ⟨110⟩, at 0.41 eV; one from form A to form B, of 1.68 Å, at 0.42 eV. Those with no finished band include one from form B to form C, in which 3 atoms move, by 2.43, 1.16 and 1.16 Å, whose roughly relaxed middle lies at 0.59 eV.", "Joining hops into one network in all three directions takes 0.76 eV, by a calculation that rests partly on structures which only the potential relaxed.", "In the supercell the potential has 0.54 eV for the saddle that limits its own easiest path, and on the same structures, with no atom moved, a second potential, PET-OMat, has 0.49 eV."]}, "run_times": {"this_property": ["The learned potential PET-MAD, relaxations and nudged elastic bands for an interstitial's hops, then single points of the smaller cell in PET-OMat (65 atoms, at least 23 paths, minima and saddles relaxed again with 321 atoms): 19 min on 16 vCPUs (Intel Xeon).", "The learned potential PET-MAD, finite-difference Hessian to precondition DFT's steps, 5 runs (65 atoms): 40 to 51 s each on 4 vCPUs (AMD EPYC), summing to 3.9 min.", "r²SCAN single point, 5 runs (65 atoms, 1 k-point, spin-polarised): 14 to 32 s each on 16 vCPUs, summing to 1.9 min.", "Together these used 5.9 vCPU-hours."]}}